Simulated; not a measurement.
{"what": "the O 1s and Hf 4f XPS lines at a defect", "defect": "a vacancy of O", "passivant": "2 H", "place": "1.8 Å into the amorphous HfO₂ from interface 1, amorphous InGaZn₄O₇ under amorphous HfO₂", "stack": "amorphous HfO₂ on amorphous InGaZn₄O₇", "series": ["XPS lines: 2 H at the O vacancy of amorphous HfO₂ in a stack of amorphous HfO₂ on amorphous InGaZn₄O₇, by its depth at interface 1, amorphous InGaZn₄O₇ under amorphous HfO₂"], "model": "The clean cell has 263 atoms and is 11.0 × 11.0 Å in the plane. It repeats 14 Å of amorphous InGaZn₄O₇ and 12 Å of amorphous HfO₂, with no vacuum. The periodic stack has 14 Å of amorphous InGaZn₄O₇ and 12 Å of amorphous HfO₂, with two abrupt interfaces and no hydrogen. Both glasses were melted and quenched together, with walls to keep their cations from mixing, on the learned potential NEP89, and then annealed on the learned potential PET-MAD, while a restraint kept the layers from polarising along the normal. This one was chosen from 10 that r²SCAN relaxed, by their energies, gaps, built-in fields and odd coordinations. r²SCAN aged it by keeping whichever of 560 local disturbances lowered it, and relaxed its atoms and its period at a fixed area. It is one model of many possible local structures.", "method": "XPS binding energies by ΔSCF in VASP 6.6.1, with plane waves to 420 eV and PAW potentials, in the screened hybrid HSE06, the meta-GGA r²SCAN and the GGA PBEsol, each self-consistent. A binding energy is the total energy with one core electron taken from one atom, less the ground state's, with the atoms held. The valence electrons relax about the hole. The hole is spherical and has no spin, and the other core electrons are frozen, so there are no multiplets, spin–orbit splittings, satellites or widths. The structures were relaxed beforehand in our DFT code's HSE06. The runs have the one k-point (¼, ¼, ¼). The electron leaves the cell, and the hole's periodic images are removed by this study's own solution of Komsa and Pasquarello's model, with the layers' calculated optical permittivities. That leaves a lone hole at its nearest interface, with the thick layer on each side going on for ever, and with any layer of under 8.5 Å between them as it is. No layer has free carriers. The defect has the lowest form that a search found near its site, from starts that were built by rule or proposed by learned potentials. It's named as it was built, and its bonds show what it became. Only a few of the added and near atoms have a hole. Most near ones were picked for a bond to an added atom or for the largest change of their potential in our DFT code, so they aren't typical. Each charge has the spin that a search for lower electronic states found in our DFT code, and keeps it with the hole. Of the charges that stayed at the defect, those given are up to three that HSE06 has lowest as the Fermi level crosses the upper half of the gap of amorphous InGaZn₄O₇, with the one at its top, and the neutral one of a bare O vacancy. None under −4 was tried, and those over +4 only for some impurities and added protons. The defect's own images are removed by that model too, with static permittivities, and its cell is lined up with the clean stack at the far atoms. The PAW files are Ga_d, H, Hf_sv_GW, In_d, O and Zn. VASP's warning from BRMIX comes once, as a charged cell's run starts from neutral atoms' densities, and is harmless there. Where mixing didn't settle, a run went on by direct minimisation, and any error from FEXCP is that first try's.", "known_errors": "Against measurements, this study's HSE06 values (r²SCAN's at metals) were off on average by 0.32 eV (28.4%) in 55 shifts of atoms at interfaces or defects (with the right sign in 50 of the 51 of 0.3 eV or more), 0.33 eV (12.1%) in 16 shifts between layers (with the right sign in 16 of the 16 of 0.3 eV or more) and 0.42 eV (42% of a typical shift of 1 eV) in 38 lines counted from another element's or from a metal's Fermi level. Our marks are 25% with nine right signs in ten for each of the first two groups, and 0.5 eV for the third. By those, the first misses. Without GeO₂'s values, whose miss led us to change Ge's PAW file, the first group was 0.29 eV (26.6%) off, and the first misses. 49 more measured values have no calculated one. A measured peak's assignment to a bonding is itself often inferred, and some were measured on another shell, as Ga's and Ge's 3d. Of the shifts in the first two groups, O's 12 were 0.50 eV (32.1%) off. As a test of the frozen core, HSE06's shifts between gas molecules were set against all-electron ΔSCF in PySCF: O 1s was, on average over 15 shifts, 0.02 eV (1%) off; Hf 4f was, on average over 3 shifts, 0.29 eV (21%) too large. In r²SCAN, a cell of twice the area moved six shifts in three clean stacks by up to 0.04 eV (4% of a shift of 1 eV), and a 4 × 4 mesh of k-points by up to 0.01. A shift between two layers includes this model's interface dipole. Its error can only be judged from the band offsets, which have the functional's own error too. Over this study's defects the size checks average 0.02, 0.03 and 0.07 eV at charges 0, ±1 and ±2 (about 9, 3 and 6% of the initial-state changes), though far-reaching forms have none. At ±3 and ±4, where few have one, the correction for the defect's images averages 0.4 eV (25%). No higher charge has one, so those are the least sure. ", "notes": ["With the defect in charge +4, the passivant has left the vacancy's neighbours, and bonds only to O142 and O81; 16 bonds beyond the defect's own atoms have formed or broken, so the changes include a rearrangement of the stack."], "conventions": "A shift is positive where the binding energy is higher, and counts from a layer's mean line in the clean stack: O 1s from that of the amorphous InGaZn₄O₇ and O 1s and Hf 4f from that of the amorphous HfO₂. A mean line is that of the layer's regular inner atoms, with their mean initial state and the mean screening of up to three of them. A shift's initial-state part is that of the core's Kohn–Sham level in the ground state, and its final-state part is the rest, which comes from how the hole is screened. Where both layers have an element, each atom's shift counts from the layer in which it lies. No shift between the two layers is given, since this model's interface dipole is probably far from a real stack's. Each binding energy is calculated as a difference from the same line in a gas, and put on an absolute scale by the measured O 1s at 539.9 eV in H₂O (as given in Huang, J. Chem. Theory Comput., 20, 7990, 2024). A shift uses no measured value. The valence edge of amorphous InGaZn₄O₇ is its bulk's, at the layer's middle in the clean stack, in each functional's own bands, and a crystal's includes spin–orbit coupling. Its distance from this cell's last filled level is our DFT code's, with r²SCAN's for PBEsol. A measurement from the Fermi level is higher by that level's height over the edge. An IAO charge is an atom's charge in our DFT code's intrinsic atomic orbitals, in HSE06, without the hole. Atoms keep their numbers in the clean stack. A depth counts from the plane that divides two layers, which an interface's own atoms can lie on either side of. Interface 1 is amorphous InGaZn₄O₇ under amorphous HfO₂. Interface 2 is amorphous InGaZn₄O₇ over amorphous HfO₂. Added atoms follow the last. A change is an atom's binding energy with the defect, less its own in the clean stack. Places in Å count from the defect's centre, with z across the layers. In the model of the images the defect is three Gaussian charges of either sign, at that centre and 4 Å above and below it, which add up to its own and are fitted to the far atoms' levels.", "mean_lines_of_the_clean_stack": [{"line": "O 1s", "layer": "amorphous InGaZn₄O₇", "inner_atoms": 44, "of_which_a_hole_counts_in_the_mean": 3, "shift_eV": "the zero", "O 1s binding energy from the valence edge of amorphous InGaZn₄O₇, eV": {"HSE06": 527.89, "r²SCAN": 528.72, "PBEsol": 529.04}, "standard_deviation_of_their_initial_state_shifts_in_PBEsol_eV": 0.29, "slope_of_the_layer's_initial_state_shifts_along_z_in_PBEsol_eV_per_nm": -0.12, "part of the line that is screening by the other layers, in the continuum model, eV": -0.01}, {"line": "Hf 4f", "layer": "amorphous HfO₂", "inner_atoms": 21, "of_which_a_hole_counts_in_the_mean": 3, "shift_eV": "the zero", "Hf 4f binding energy on a scale that puts the mean O 1s line of the amorphous HfO₂ at 531 eV, less that of gaseous HfF₄ from the vacuum, eV": {"HSE06": -7.97, "r²SCAN": -7.9, "PBEsol": -8.04}, "standard_deviation_of_their_initial_state_shifts_in_PBEsol_eV": 0.26, "slope_of_the_layer's_initial_state_shifts_along_z_in_PBEsol_eV_per_nm": 0.15, "part of the line that is screening by the other layers, in the continuum model, eV": 0.01}, {"line": "O 1s", "layer": "amorphous HfO₂", "inner_atoms": 39, "of_which_a_hole_counts_in_the_mean": 3, "shift_eV": "the zero", "standard_deviation_of_their_initial_state_shifts_in_PBEsol_eV": 0.27, "slope_of_the_layer's_initial_state_shifts_along_z_in_PBEsol_eV_per_nm": 0.15, "part of the line that is screening by the other layers, in the continuum model, eV": 0.01}], "the_same_atoms_in_the_clean_stack": [{"atom": "O142", "place": "0.6 Å into the amorphous InGaZn₄O₇ from interface 1", "bonds_angstrom": {"Ga6": 1.849, "Zn53": 2.023, "Hf174": 2.048}, "bond_angles_degrees": [113, 115, 132], "iao_charge": -0.93, "O 1s shift, eV": {"HSE06": 0.0, "r²SCAN": 0.02, "PBEsol": -0.01}, "parts_of_PBEsol's_shift_eV": {"initial_state": -0.3, "final_state": 0.29}}, {"atom": "O81", "place": "1.6 Å into the amorphous HfO₂ from interface 1", "bonds_angstrom": {"Hf174": 2.044, "Hf154": 2.064, "Zn32": 2.124}, "bond_angles_degrees": [95, 120, 138], "iao_charge": -0.9, "O 1s shift, eV": {"HSE06": 0.06, "r²SCAN": 0.08, "PBEsol": 0.03}, "parts_of_PBEsol's_shift_eV": {"initial_state": 0.16, "final_state": -0.13}}, {"atom": "Hf168", "place": "2.8 Å into the amorphous HfO₂ from interface 1", "bonds_angstrom": {"O250": 2.013, "O238": 2.034, "O77": 2.059, "O254": 2.112, "O131": 2.188, "O139": 2.248, "O218": 2.813}, "iao_charge": 1.53, "Hf 4f shift, eV": {"HSE06": -0.18, "r²SCAN": -0.18, "PBEsol": -0.18}, "parts_of_PBEsol's_shift_eV": {"initial_state": -0.17, "final_state": -0.01}}], "with_the_defect": [{"charge": "+4", "net_spin_moment_mu_B": 0, "Fermi levels at which our DFT code's HSE06 has it lowest of the charges that stayed at the defect, in eV over the valence edge of amorphous InGaZn₄O₇ where that layer comes nearest, in a gap of 2.47 eV": [0.0, 2.47], "place": "1.8 Å into the amorphous HfO₂ from interface 1", "new_bonds_angstrom": {"Zn24–O230": 2.27, "Zn53–O190": 2.01, "O77–Hf182": 2.72, "O81–H265": 1.0, "O94–Hf153": 2.77, "O131–Hf145": 2.43, "O131–Hf175": 2.58, "O142–H264": 1.02, "Hf179–O198": 2.54}, "broken_bonds_angstrom": {"Ga9–O241": 2.56, "In14–O190": 2.87, "Zn25–O87": 2.61, "Zn32–O81": 3.12, "Zn36–O190": 3.06, "Zn53–O142": 2.7, "O70–Hf153": 2.88, "O131–Hf162": 3.89, "Hf157–O250": 3.25, "Hf181–O251": 2.92}, "atoms_with_a_hole": [{"atom": "O142", "which": "bonded to the added H", "place": "at interface 1", "bonds_angstrom": {"H264": 1.018, "Ga6": 1.84, "Hf174": 2.15}, "bond_angles_degrees": [100, 106, 143], "iao_charge": -0.8, "O 1s shift, eV": {"HSE06": 2.58, "r²SCAN": 2.51, "PBEsol": 2.27}, "parts_of_PBEsol's_shift_eV": {"initial_state": 1.74, "final_state": 0.53}, "change_eV": {"HSE06": 2.02, "r²SCAN": 1.95, "PBEsol": 1.79}, "parts_of_PBEsol's_change_eV": {"initial_state": 1.22, "final_state": 0.57}}, {"atom": "O81", "which": "bonded to the added H", "place": "2.2 Å into the amorphous HfO₂ from interface 1", "bonds_angstrom": {"H265": 0.996, "Hf154": 2.072, "Hf174": 2.214}, "bond_angles_degrees": [108, 116, 135], "iao_charge": -0.79, "O 1s shift, eV": {"HSE06": 2.48, "r²SCAN": 2.44, "PBEsol": 2.21}, "parts_of_PBEsol's_shift_eV": {"initial_state": 1.56, "final_state": 0.65}, "change_eV": {"HSE06": 2.43, "r²SCAN": 2.36, "PBEsol": 2.18}, "parts_of_PBEsol's_change_eV": {"initial_state": 1.4, "final_state": 0.78}}, {"atom": "Hf168", "which": "3.0 Å from the defect's centre", "place": "3.0 Å into the amorphous HfO₂ from interface 1", "bonds_angstrom": {"O250": 1.958, "O77": 2.075, "O139": 2.081, "O131": 2.103, "O254": 2.219, "O218": 2.263}, "iao_charge": 1.56, "Hf 4f shift, eV": {"HSE06": 0.84, "r²SCAN": 0.8, "PBEsol": 0.75}, "parts_of_PBEsol's_shift_eV": {"initial_state": 0.73, "final_state": 0.02}, "change_eV": {"HSE06": 1.02, "r²SCAN": 0.98, "PBEsol": 0.93}, "parts_of_PBEsol's_change_eV": {"initial_state": 0.91, "final_state": 0.02}}], "near_atoms_angstrom": {"H264": [0.72, -0.76, -0.93], "O142": [0.46, -0.18, -1.73], "O81": [-1.66, -0.87, 0.41], "O254": [1.38, -1.43, 0.18], "Hf174": [-1.58, 0.42, -1.39], "Hf154": [-0.26, -1.8, 1.62], "O250": [1.36, 1.43, 1.57], "H265": [-2.55, -0.96, 0.85], "Hf168": [2.68, 0.02, 1.24], "Ga6": [2.11, 0.45, -2.23], "O131": [3.09, 0.76], "Hf170": [0.19, 3.02, 1.35], "O228": [-0.95, -0.39, 3.18], "O225": [0.93, 3.64, -0.51], "Hf162": [2.3, -3.05], "O201": [1.82, 2.21, -2.66], "O217": [0.65, -3.46, -1.87], "Hf145": [3.0, 3.17, -0.97], "O213": [-4.12, -1.29, 1.71], "O139": [4.09, 1.4, 1.91], "O71": [3.37, 3.84, 0.87]}, "PBEsol's initial-state changes of the near atoms' lines, with no hole, eV": {"O142 1s": 1.22, "O81 1s": 1.4, "O254 1s": 1.33, "Hf174 4f": 0.64, "Hf154 4f": 1.08, "O250 1s": 0.81, "Hf168 4f": 0.91, "Ga6 2p": 0.87, "O131 1s": 1.16, "Hf170 4f": 0.17, "O228 1s": 0.69, "O225 1s": 0.67, "Hf162 4f": 0.48, "O201 1s": 0.6, "O217 1s": 0.6, "Hf145 4f": 0.7, "O213 1s": 0.74, "O139 1s": 0.6, "O71 1s": 0.33}}], "agreement_of_the_functionals_on_the_changes": {"margin": 0.1, "all methods": {"on_each_atom's_sign": {"agree": 3, "disagree": 0}, "on_each_pair's_order": {"agree": 3, "disagree": 0}}, "r²SCAN against HSE06": {"on_each_atom's_sign": {"agree": 3, "disagree": 0}, "on_each_pair's_order": {"agree": 3, "disagree": 0}, "mean_difference": -0.06, "mean_absolute_difference_as_percent_of_the_mean_size": 3.3, "mean_absolute_difference_in_changes_between_atoms_as_percent_of_their_mean_size": 2.1}, "PBEsol against HSE06": {"on_each_atom's_sign": {"agree": 3, "disagree": 0}, "on_each_pair's_order": {"agree": 3, "disagree": 0}, "mean_difference": -0.19, "mean_absolute_difference_as_percent_of_the_mean_size": 10.4, "mean_absolute_difference_in_changes_between_atoms_as_percent_of_their_mean_size": 11.3}}, "median minutes for one hole on 32 CPUs, with each functional starting from the last one's orbitals": {"PBEsol": 8.4, "r²SCAN": 8.5, "HSE06": 81.4}, "run_times": ["single points of the ground state in VASP, in PBEsol, then r²SCAN, then HSE06, 2 runs (263 to 264 atoms): 6,777 to 7,387 s each on 32 vCPUs (AMD EPYC).", "single points with a core hole in VASP, in PBEsol, then r²SCAN, then HSE06, 15 runs (263 to 264 atoms): 3,992 to 7,857 s each on 32 vCPUs (AMD EPYC, Intel Xeon)."]}